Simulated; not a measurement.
{"subject": "A step of wet etching: the Si–H bond of SiH₃–H, attacked in water by water, helped by NH₃, with 3 further water molecules", "context": "The molecule can be a dissolved product of etching. The etchant is met in ammonia and the SC-1 clean. Clusters and etchants are crossed systematically, so this needn't be a workable etch, and one step's rate isn't a film's etch rate.", "cluster_smiles": "[SiH3:1][H:2]", "etchant_smiles": "[OH2:3].N", "numbered_atoms": "1 is the centre, 2 leaves it, and 3 or an atom like it attacks. Protons on N, O, S and halogens are free to move, so the names are of the starting forms.", "total_charge": 0, "method": {"search": "A learned potential (OrbMol-v2), with a correction for the solvent that we fitted to DFT, searched at random for the complexes, intermediates and saddles, with protons passing directly or by way of the other molecules. It kept only paths on which the named etchant breaks the named bond, though a water may bind the centre too, and which leave the cluster's other bonds whole. So an attack by another of the molecules, on another bond or on a capping group may be faster. Most of that search ran on a quicker network that we taught to copy the potential, which then refined the lowest. All structures are closed shells, so no path by way of radicals, or of the solid's own electrons and holes, was searched.", "structures_and_vibrations": "B3LYP-D4 in PySCF, in a C-PCM continuum of water with SMD's radii (but at least 2 Å for metals), then converged the lowest candidates, followed each saddle downhill to both its ends by relaxations in short steps, and gave the vibrations, by differences of its forces. Its basis is def2-SVP on H to F, and def2-TZVP on heavier atoms without the main groups' f functions, with diffuse functions on N, chalcogens and halogens. Every structure, vibration and energy here is from DFT or beyond. ", "energies": "Final energies are single points by PySCF, in the def2-TZVPD basis with density fitting, in SMD's continuum of water at 25 °C, with SMD18's radii for Br and I and at least 2 Å for each metal. Elements past Kr have def2's scalar-relativistic core potentials, and there is no other relativity, no spin–orbit coupling and no counterpoise correction. The second continuum is C-PCM, with 1.2 times the van der Waals radii (1.32 Å for H, and at least 2.4 Å for metals) and no surface tensions. The values in a vacuum are on the same structures. There most ions with two or more negative charges don't bind their last electrons, which only the basis holds in. CCSD(T) is a composite estimate of its basis limit in a vacuum, with ωB97M-V's solvation energy added: Hartree–Fock in quadruple zeta, MP2's correlation extrapolated from triple and quadruple zeta (both by PySCF), and Psi4's DLPNO-CCSD(T) less its local MP2 in triple zeta, with its normal cut-offs, but for a tight one on pairs and looser ones on triples. The bases are jun-cc-pV(n+d)Z for H, B to F and Al to Cl, cc-pwCVnZ for the d block, and aug-cc-pwCVnZ less its highest diffuse shell for the heavier p block, with core potentials from Cu on. The d block's outer cores and the heavier p block's d shells are correlated, and other cores are frozen. On 14 small reactions of ours, the local approximation was 0.014 eV (0.6% of their mean size) from canonical CCSD(T) on average, and at most 0.04 eV (3%), and bound every complex a little too weakly.", "charges_and_bond_orders": "Charges, Wiberg's bond orders (both in intrinsic atomic orbitals) and frontier levels are ωB97M-V's in SMD. Atoms are numbered by their lines in that point's own structure, and angles are in degrees.", "free_energies": "A free energy adds to each method's energy the zero-point and thermal terms of a rigid rotor and harmonic oscillator, with Grimme's free-rotor entropy for soft modes, at 1 mol/L. Each state is the lowest arrangement that was found for it, with no symmetry number or entropy of conformers, so values are for one bond. Changes of conformer and of hydrogen bonds, the moves of protons away from an intermediate's centre or within the reactants' and products' complexes, and a metal's uptake of water are all taken to be fast.", "barriers_and_rates": "The barrier is the largest rise in free energy along the path, from the separate reactants, their complex, or any intermediate that is reached before that rise's top. B3LYP-D4, with estimated thermal terms, judges which minima off the path are so reached. But where such a minimum seemed deep enough to raise the barrier, and its way in lay within about 30 kJ/mol of that top, ωB97M-V at 25 °C settles it for all methods. Every method's barrier is along the path that is lowest by ωB97M-V, which needn't be its own lowest. Rates are Eyring's, with no tunnelling or recrossing. The continuum is that of pure water at 25 °C at every temperature, which is a rough stand-in for a hot or concentrated bath, and its own entropy is counted in the energy. Bringing molecules together costs a gas's entropy here, so a barrier from the separate reactants probably grows too fast with temperature, by roughly 15 kJ/mol in 100 K, and these rates give no reliable activation energy."}, "known_errors": "These calculations missed their check against measurements, in every method. On 31 measured rates of molecules in water, ωB97M-V's barriers are 13 kJ/mol (17%) off on average, which is over a hundredfold in rate. It orders 49 of 53 clearly different pairs of molecules' rates rightly, but its differences are about as far off as the measured ones are large. Against 19 etch rates of Si, Ge and their compounds, each taken as one site's barrier, it's 27 kJ/mol (30%) off, and orders only 16 of 21 clear pairs rightly, so it doesn't predict selectivities. Its 22 activation energies are 30 kJ/mol (51%) too low on average. No molecule tested an oxidation, fluoride's attack on Si, or any bond of Si or Ge but Si–O, and nothing tested HfO₂, ZrO₂, a low-k film or any III–V compound but AlN. For Si–Si and Si–H bonds, ωB97M-V's barriers are 4 kJ/mol (5%) off on average against five etch rates of silicon, in baths with no oxidant. Water's own path also runs in such a bath, so a barrier above water's doesn't mean that this etchant slows the step. In our own tests, three new searches in place of the one, with an earlier and less thorough way of following them up, moved 102 barriers by 4 kJ/mol (6%) on average, 13 of them by over 10, and by at most 26. Converging and vibrating the structures again in a triple-zeta basis on every atom moved 21 smaller cases' barriers by 1.2 kJ/mol (1.4%) on average, and by at most 4. The forces leave out the grid's response. Adding it, on a finer grid, moved 34 structures' free energies by 0.3 kJ/mol on average (0.4% of a typical barrier), and by at most 3.", "separate_reactants": {"about": "The zero of every level is the cluster alone at 1 mol/L, and the etchant together with its waters at 1 mol/L, each in the continuum.", "cluster": {"centre": "Si1", "centre's_charge": 0.59, "centre's_neighbours": [{"atoms": "Si1–H2", "group": "H, which leaves", "length_ang": 1.484, "bond_order": 0.97, "charge": -0.15}, {"atoms": "Si1–H3", "group": "H", "length_ang": 1.484, "bond_order": 0.97, "charge": -0.15, "angle_from_the_leaving_atom": 109}, {"atoms": "Si1–H4", "group": "H", "length_ang": 1.484, "bond_order": 0.97, "charge": -0.15, "angle_from_the_leaving_atom": 109}, {"atoms": "Si1–H5", "group": "H", "length_ang": 1.484, "bond_order": 0.97, "charge": -0.15, "angle_from_the_leaving_atom": 109}], "highest_filled_eV": -12.002, "lowest_empty_eV": 1.336}, "etchant_with_its_waters": {"molecules": "NH₃ + 4 H₂O", "highest_filled_eV": -10.638, "imaginary_modes_counted_as_real_per_cm": ["34i"]}}, "mechanism": "associative: the centre takes a new group, and the bond breaks afterwards", "lowest_path_found": [{"point": "the reactants' complex", "molecules": "SiH₄ + NH₃ + 4 H₂O", "free_energy_at_25_C_kJ_per_mol": {"ωB97M-V": 26.8, "PBE0-D3(BJ)": 24.8, "r²SCAN-D4": 25.8, "LC-ωPBE-D3(BJ)": 26.3, "CCSD(T)": 28.7, "ωB97M-V in C-PCM": 31.4}, "energy_without_thermal_terms_by_ωB97M-V_kJ_per_mol": -14.4, "centre": "Si1", "centre's_charge": 0.57, "centre's_neighbours": [{"atoms": "Si1–H2", "group": "H, which leaves", "length_ang": 1.484, "bond_order": 0.97, "charge": -0.14}, {"atoms": "Si1–H8", "group": "H", "length_ang": 1.485, "bond_order": 0.96, "charge": -0.14, "angle_from_the_leaving_atom": 109}, {"atoms": "Si1–H9", "group": "H", "length_ang": 1.481, "bond_order": 0.97, "charge": -0.14, "angle_from_the_leaving_atom": 110}, {"atoms": "Si1–H10", "group": "H", "length_ang": 1.483, "bond_order": 0.96, "charge": -0.15, "angle_from_the_leaving_atom": 109}]}, {"point": "saddle 1", "what": "Between the two ends of its descents, Si1–O5 forms and H13 moves from O5 to N4.", "unstable_mode_per_cm": "133i", "that_mode_mostly_changes": ["Si1–O5"], "free_energy_at_25_C_kJ_per_mol": {"ωB97M-V": 75.7, "PBE0-D3(BJ)": 67.9, "r²SCAN-D4": 65.0, "LC-ωPBE-D3(BJ)": 72.4, "CCSD(T)": 85.4, "ωB97M-V in C-PCM": 73.5}, "energy_without_thermal_terms_by_ωB97M-V_kJ_per_mol": 28.3, "centre": "Si1", "centre's_charge": 0.6, "centre's_neighbours": [{"atoms": "Si1–H2", "group": "H, which leaves", "length_ang": 1.524, "bond_order": 0.86, "charge": -0.24}, {"atoms": "Si1–O5", "group": "OH", "length_ang": 2.334, "bond_order": 0.18, "charge": -0.89, "hydrogen_bonds_accepted": 2, "angle_from_the_leaving_atom": 178}, {"atoms": "Si1–H8", "group": "H", "length_ang": 1.484, "bond_order": 0.94, "charge": -0.17, "angle_from_the_leaving_atom": 100}, {"atoms": "Si1–H9", "group": "H", "length_ang": 1.483, "bond_order": 0.94, "charge": -0.17, "angle_from_the_leaving_atom": 100}, {"atoms": "Si1–H10", "group": "H", "length_ang": 1.482, "bond_order": 0.94, "charge": -0.17, "angle_from_the_leaving_atom": 100}], "other_changing_bonds": [{"atoms": "N4–H13", "length_ang": 1.122, "bond_order": 0.63}, {"atoms": "O5–H13", "length_ang": 1.462, "bond_order": 0.24}], "other_imaginary_modes_counted_as_real_per_cm": ["11i"]}, {"point": "intermediate 1", "what": "an adduct", "molecules": "SiH₅O⁻ + NH₄⁺ + 3 H₂O", "free_energy_at_25_C_kJ_per_mol": {"ωB97M-V": 70.2, "PBE0-D3(BJ)": 63.3, "r²SCAN-D4": 61.2, "LC-ωPBE-D3(BJ)": 67.8, "CCSD(T)": 79.1, "ωB97M-V in C-PCM": 67.9}, "energy_without_thermal_terms_by_ωB97M-V_kJ_per_mol": 17.7, "centre": "Si1", "centre's_charge": 0.66, "centre's_neighbours": [{"atoms": "Si1–H2", "group": "H, which leaves", "length_ang": 1.567, "bond_order": 0.8, "charge": -0.29}, {"atoms": "Si1–O5", "group": "OH", "length_ang": 1.959, "bond_order": 0.33, "charge": -0.88, "hydrogen_bonds_accepted": 2, "angle_from_the_leaving_atom": 177}, {"atoms": "Si1–H8", "group": "H", "length_ang": 1.499, "bond_order": 0.91, "charge": -0.2, "angle_from_the_leaving_atom": 93}, {"atoms": "Si1–H9", "group": "H", "length_ang": 1.498, "bond_order": 0.91, "charge": -0.2, "angle_from_the_leaving_atom": 93}, {"atoms": "Si1–H10", "group": "H", "length_ang": 1.496, "bond_order": 0.9, "charge": -0.21, "angle_from_the_leaving_atom": 93}], "imaginary_modes_counted_as_real_per_cm": ["4i"]}, {"point": "held point 1", "what": "No lower saddle was found for this part, in which Si1–H2 breaks. In its place this is the structure relaxed with Si1–H2 held apart, from which DFT falls to the bonded side when it's let go.", "force_left_on_that_bond_eV_per_ang": 0.06, "free_energy_at_25_C_kJ_per_mol": {"ωB97M-V": 94.3, "PBE0-D3(BJ)": 88.9, "r²SCAN-D4": 83.9, "LC-ωPBE-D3(BJ)": 94.3, "CCSD(T)": 109.7, "ωB97M-V in C-PCM": 97.1}, "energy_without_thermal_terms_by_ωB97M-V_kJ_per_mol": 56.6, "centre": "Si1", "centre's_charge": 1.0, "centre's_neighbours": [{"atoms": "Si1–H2", "group": "H, which leaves", "length_ang": 3.018, "bond_order": 0.08, "charge": -0.57}, {"atoms": "Si1–O6", "group": "OH", "length_ang": 1.673, "bond_order": 0.71, "charge": -0.93, "hydrogen_bonds_accepted": 0, "angle_from_the_leaving_atom": 176}, {"atoms": "Si1–H8", "group": "H", "length_ang": 1.482, "bond_order": 0.91, "charge": -0.19, "angle_from_the_leaving_atom": 72}, {"atoms": "Si1–H9", "group": "H", "length_ang": 1.482, "bond_order": 0.91, "charge": -0.19, "angle_from_the_leaving_atom": 72}, {"atoms": "Si1–H10", "group": "H", "length_ang": 1.474, "bond_order": 0.93, "charge": -0.18, "angle_from_the_leaving_atom": 72}]}, {"point": "intermediate 2", "what": "an intermediate with the bond broken and a new group on the centre", "molecules": "SiH₄O + NH₄⁺ + H⁻ + 3 H₂O", "free_energy_at_25_C_kJ_per_mol": {"ωB97M-V": 81.7, "PBE0-D3(BJ)": 71.0, "r²SCAN-D4": 64.0, "LC-ωPBE-D3(BJ)": 82.0, "CCSD(T)": 92.6, "ωB97M-V in C-PCM": 82.4}, "energy_without_thermal_terms_by_ωB97M-V_kJ_per_mol": 37.8, "centre": "Si1", "centre's_charge": 1.02, "centre's_neighbours": [{"atoms": "Si1–H2", "group": "H, which leaves", "length_ang": 3.437, "bond_order": 0, "charge": -0.5}, {"atoms": "Si1–O5", "group": "OH", "length_ang": 1.648, "bond_order": 0.78, "charge": -0.95, "hydrogen_bonds_accepted": 1, "angle_from_the_leaving_atom": 37}, {"atoms": "Si1–H8", "group": "H", "length_ang": 1.488, "bond_order": 0.9, "charge": -0.2, "angle_from_the_leaving_atom": 105}, {"atoms": "Si1–H9", "group": "H", "length_ang": 1.487, "bond_order": 0.91, "charge": -0.19, "angle_from_the_leaving_atom": 80}, {"atoms": "Si1–H10", "group": "H", "length_ang": 1.484, "bond_order": 0.92, "charge": -0.18, "angle_from_the_leaving_atom": 140}]}, {"point": "saddle 2", "what": "Between the two ends of its descents, H17 moves from O5 to H2.", "unstable_mode_per_cm": "684i", "that_mode_mostly_changes": ["H2–H17", "O5–H17"], "free_energy_at_25_C_kJ_per_mol": {"ωB97M-V": 78.9, "PBE0-D3(BJ)": 67.5, "r²SCAN-D4": 58.8, "LC-ωPBE-D3(BJ)": 79.2, "CCSD(T)": 89.7, "ωB97M-V in C-PCM": 80.4}, "energy_without_thermal_terms_by_ωB97M-V_kJ_per_mol": 39.8, "note": "By ωB97M-V, with the thermal terms, it lies under a neighbouring minimum, and so is no barrier from that side.", "centre": "Si1", "centre's_charge": 1.01, "centre's_neighbours": [{"atoms": "Si1–H2", "group": "H, which leaves", "length_ang": 3.377, "bond_order": 0, "charge": -0.46}, {"atoms": "Si1–O5", "group": "OH", "length_ang": 1.641, "bond_order": 0.8, "charge": -0.97, "hydrogen_bonds_accepted": 1, "angle_from_the_leaving_atom": 36}, {"atoms": "Si1–H8", "group": "H", "length_ang": 1.49, "bond_order": 0.89, "charge": -0.2, "angle_from_the_leaving_atom": 114}, {"atoms": "Si1–H9", "group": "H", "length_ang": 1.488, "bond_order": 0.91, "charge": -0.19, "angle_from_the_leaving_atom": 76}, {"atoms": "Si1–H10", "group": "H", "length_ang": 1.487, "bond_order": 0.91, "charge": -0.19, "angle_from_the_leaving_atom": 134}], "other_changing_bonds": [{"atoms": "H2–H17", "length_ang": 1.147, "bond_order": 0.36}, {"atoms": "O5–H17", "length_ang": 1.124, "bond_order": 0.51}]}, {"point": "the products' complex", "molecules": "SiH₃O⁻ + NH₄⁺ + H₂ + 3 H₂O", "free_energy_at_25_C_kJ_per_mol": {"ωB97M-V": -33.5, "PBE0-D3(BJ)": -33.5, "r²SCAN-D4": -46.4, "LC-ωPBE-D3(BJ)": -34.7, "CCSD(T)": -31.8, "ωB97M-V in C-PCM": -32.9}, "energy_without_thermal_terms_by_ωB97M-V_kJ_per_mol": -60.1, "centre": "Si1", "centre's_charge": 1.01, "centre's_neighbours": [{"atoms": "Si1–H2", "group": "H₂, which leaves", "length_ang": 3.397, "bond_order": 0, "charge": -0.01}, {"atoms": "Si1–O3", "group": "O", "length_ang": 1.614, "bond_order": 0.89, "charge": -1.04, "hydrogen_bonds_accepted": 3}, {"atoms": "Si1–H8", "group": "H", "length_ang": 1.496, "bond_order": 0.89, "charge": -0.21}, {"atoms": "Si1–H9", "group": "H", "length_ang": 1.496, "bond_order": 0.89, "charge": -0.21}, {"atoms": "Si1–H10", "group": "H", "length_ang": 1.496, "bond_order": 0.89, "charge": -0.21}]}], "barrier": {"at_25_C_kJ_per_mol": {"ωB97M-V": 94.3, "PBE0-D3(BJ)": 88.9, "r²SCAN-D4": 83.9, "LC-ωPBE-D3(BJ)": 94.3, "CCSD(T)": 109.7, "ωB97M-V in C-PCM": 97.1}, "range_over_the_methods_kJ_per_mol": 25.8, "that_range_as_percent_of_ωB97M-V's_barrier": 27, "by_ωB97M-V_it_runs": "from the separate reactants to held point 1", "its_parts_by_ωB97M-V_kJ_per_mol": {"energy_in_a_vacuum": 112.4, "the_continuum": -55.8, "zero_point_energy": -2.0, "thermal_enthalpy": -1.8, "minus_T_times_entropy": 41.5}, "the_same_rise_by_the_structures'_B3LYP-D4_kJ_per_mol": 108.3}, "rates": [{"celsius": 25, "barrier_by_ωB97M-V_kJ_per_mol": 94.3, "log10_of_the_rate_per_second_with_1_mol_per_L_of_etchant": {"ωB97M-V": -3.7, "PBE0-D3(BJ)": -2.8, "r²SCAN-D4": -1.9, "LC-ωPBE-D3(BJ)": -3.7, "CCSD(T)": -6.4, "ωB97M-V in C-PCM": -4.2}, "log10_of_the_dilute_rate_constant_from_the_separate_reactants_by_ωB97M-V_L_per_mol_s": -3.7}, {"celsius": 80, "barrier_by_ωB97M-V_kJ_per_mol": 102.4, "log10_of_the_rate_per_second_with_1_mol_per_L_of_etchant": {"ωB97M-V": -2.3, "PBE0-D3(BJ)": -1.5, "r²SCAN-D4": -0.7, "LC-ωPBE-D3(BJ)": -2.3, "CCSD(T)": -4.6, "ωB97M-V in C-PCM": -2.7}}], "another_path": {"mechanism": "associative: the centre takes a new group, and the bond breaks afterwards", "points": ["the reactants' complex", "saddle 1", "intermediate 1", {"point": "saddle 3", "what": "Between the two ends of its descents, Si1–H2 breaks and H13 moves from N4 to H2.", "unstable_mode_per_cm": "1138i", "that_mode_mostly_changes": ["N4–H13", "H2–H13"], "free_energy_at_25_C_kJ_per_mol": {"ωB97M-V": 94.7, "PBE0-D3(BJ)": 81.7, "r²SCAN-D4": 75.0, "LC-ωPBE-D3(BJ)": 92.0, "CCSD(T)": 105.1, "ωB97M-V in C-PCM": 95.5}, "energy_without_thermal_terms_by_ωB97M-V_kJ_per_mol": 54.1, "centre": "Si1", "centre's_charge": 0.88, "centre's_neighbours": [{"atoms": "Si1–H2", "group": "H₂, which leaves", "length_ang": 1.886, "bond_order": 0.33, "charge": -0.28}, {"atoms": "Si1–O6", "group": "OH", "length_ang": 1.748, "bond_order": 0.55, "charge": -0.91, "hydrogen_bonds_accepted": 1, "angle_from_the_leaving_atom": 177}, {"atoms": "Si1–H8", "group": "H", "length_ang": 1.48, "bond_order": 0.91, "charge": -0.19, "angle_from_the_leaving_atom": 82}, {"atoms": "Si1–H9", "group": "H", "length_ang": 1.485, "bond_order": 0.9, "charge": -0.2, "angle_from_the_leaving_atom": 82}, {"atoms": "Si1–H10", "group": "H", "length_ang": 1.486, "bond_order": 0.9, "charge": -0.19, "angle_from_the_leaving_atom": 80}], "other_changing_bonds": [{"atoms": "H2–H13", "length_ang": 1.014, "bond_order": 0.43}, {"atoms": "N4–H13", "length_ang": 1.323, "bond_order": 0.42}]}, "the products' complex"], "barrier_at_25_C_kJ_per_mol": {"ωB97M-V": 94.7, "PBE0-D3(BJ)": 81.7, "r²SCAN-D4": 75.0, "LC-ωPBE-D3(BJ)": 92.0, "CCSD(T)": 105.1, "ωB97M-V in C-PCM": 95.5}}, "net_reaction": {"about": "That bond's reaction with the neutral reagent, between separate molecules in the continuum with no explicit water, each at 1 mol/L but for water, which is pure. Against eight measured equilibria, ωB97M-V's net reactions are 28 kJ/mol (109%) too favourable for the four in which HF replaces a borate's OH, and 6 (47%) off on average for the rest.", "smiles": "O + [SiH4] >> O[SiH3] + [H][H]", "free_energy_at_25_C_kJ_per_mol": {"ωB97M-V": -55.1, "PBE0-D3(BJ)": -47.9, "r²SCAN-D4": -58.9, "LC-ωPBE-D3(BJ)": -51.0, "CCSD(T)": -54.7, "ωB97M-V in C-PCM": -62.5}, "energy_without_thermal_terms_by_ωB97M-V_kJ_per_mol": -43.2}, "starts_in_the_search": 9782, "doubts": ["Some of these results are doubtful; see the notes after them."], "series": ["Si–H, with H or SiH₃ on the centre, in which what changes is the number of SiH₃ groups on the centre", "Si–H, with H or GeH₃ on the centre, in which what changes is the number of GeH₃ groups on the centre", "Si–H, with H or OH on the centre, in which what changes is the number of OH groups on the centre", "Si–H, with H or F on the centre, in which what changes is the number of F groups on the centre", "Si–H, with H or NH₂ on the centre, in which what changes is the number of NH₂ groups on the centre", "Si–H, with H or CH₃ on the centre, in which what changes is the number of CH₃ groups on the centre", "SiH₃–H with each etchant"], "structures_ang": {"the separate cluster": ["Si 0.000 0.000 0.000", "H 0.096 1.354 0.601", "H 1.251 -0.303 -0.740", "H -0.196 -1.005 1.074", "H -1.151 -0.045 -0.936"], "the reactants' complex": ["Si -1.494 -1.781 -0.114", "H -1.566 -2.046 1.344", "O 2.147 -0.457 1.117", "N 0.241 0.339 -2.909", "O 1.211 1.444 -0.564", "O 0.160 0.116 2.919", "O -0.908 2.007 1.217", "H -2.336 -2.770 -0.834", "H -0.091 -1.903 -0.573", "H -1.995 -0.414 -0.394", "H 3.023 -0.180 1.424", "H 1.873 0.232 0.450", "H -0.781 0.356 -2.942", "H 0.568 0.815 -3.753", "H 0.518 -0.642 -3.000", "H 0.844 1.048 -1.411", "H 0.428 1.699 -0.028", "H 0.902 -0.168 2.326", "H -0.393 -0.673 3.026", "H -0.619 1.316 1.864", "H -1.729 1.661 0.835"], "saddle 1": ["Si 0.670 -2.070 0.949", "H 0.613 -3.550 0.588", "O 0.571 0.653 -2.610", "N -1.743 0.904 1.104", "O 0.720 0.211 1.441", "O 2.114 1.230 -0.469", "O -2.015 0.958 -1.760", "H -0.047 -2.096 2.247", "H 2.138 -1.873 1.001", "H -0.052 -1.491 -0.210", "H 0.742 -0.271 -2.847", "H -1.090 0.816 -2.089", "H -0.676 0.628 1.310", "H -1.960 1.825 1.496", "H -2.375 0.218 1.526", "H 1.063 0.354 2.335", "H 1.609 0.828 0.328", "H 2.967 0.771 -0.491", "H 1.171 0.834 -1.835", "H -2.516 0.196 -2.088", "H -1.902 0.925 0.075"], "intermediate 1": ["Si 0.688 -2.053 0.982", "H 0.567 -3.561 0.575", "O 0.447 0.766 -2.654", "N -1.600 1.041 1.108", "O 0.787 -0.145 1.421", "O 1.938 1.302 -0.456", "O -2.100 0.918 -1.678", "H -0.011 -2.259 2.291", "H 2.185 -2.080 0.966", "H -0.069 -1.578 -0.218", "H 0.659 -0.135 -2.943", "H -1.192 0.824 -2.068", "H -0.647 0.579 1.288", "H -1.575 2.022 1.402", "H -2.328 0.558 1.644", "H 1.189 0.011 2.290", "H 1.554 0.740 0.288", "H 2.864 1.029 -0.534", "H 1.034 0.930 -1.869", "H -2.563 0.102 -1.921", "H -1.829 0.989 0.087"], "held point 1": ["Si -1.565 0.502 1.652", "H 1.261 -0.555 1.719", "O -0.315 -1.496 -2.096", "N 0.592 1.158 -2.011", "O 0.865 -2.390 0.169", "O -3.127 1.084 1.503", "O 2.071 1.261 0.334", "H -0.741 1.473 2.409", "H -1.584 -0.805 2.351", "H -1.108 0.366 0.258", "H 1.150 1.392 -2.838", "H -1.276 -1.540 -1.979", "H 0.065 -1.855 -1.249", "H 0.214 0.182 -2.097", "H 1.189 1.221 -1.142", "H 0.353 -3.047 0.667", "H 1.015 -1.622 0.831", "H -3.625 1.270 2.314", "H -0.188 1.821 -1.938", "H 1.737 0.489 0.927", "H 3.018 1.089 0.217"], "intermediate 2": ["Si -0.182 -1.836 1.988", "H -1.777 0.792 0.450", "O -1.496 1.290 -1.998", "N 0.514 -0.704 -1.753", "O -0.937 -1.391 0.592", "O 2.377 0.884 -0.338", "O 0.348 1.901 1.180", "H 1.261 -1.474 1.968", "H -0.811 -1.180 3.165", "H -0.291 -3.309 2.131", "H -1.671 1.117 -1.023", "H -2.329 1.069 -2.442", "H 0.820 -1.333 -2.500", "H 1.322 -0.188 -1.337", "H 0.045 -1.226 -0.986", "H -0.178 -0.008 -2.105", "H -1.331 -0.409 0.538", "H 1.675 1.279 0.242", "H 2.940 0.372 0.262", "H 0.224 2.857 1.082", "H -0.522 1.495 0.883"], "saddle 2": ["Si -0.224 -1.826 1.955", "H -1.706 0.866 0.556", "O -1.487 1.439 -1.919", "N 0.371 -0.735 -1.748", "O -1.011 -1.295 0.616", "O 2.445 0.667 -0.417", "O 0.548 1.876 1.142", "H 1.246 -1.895 1.729", "H -0.470 -0.921 3.110", "H -0.690 -3.191 2.318", "H -1.644 1.249 -0.952", "H -2.348 1.296 -2.342", "H 0.570 -1.419 -2.483", "H 1.250 -0.301 -1.388", "H -0.119 -1.174 -0.936", "H -0.255 0.019 -2.097", "H -1.365 -0.228 0.599", "H 1.796 1.124 0.176", "H 2.965 0.099 0.172", "H 0.481 2.832 1.000", "H -0.354 1.518 0.908"], "the products' complex": ["Si -1.848 -1.658 -0.238", "H 0.819 -1.351 1.843", "O -0.825 -0.445 -0.531", "N -0.132 1.452 1.180", "O -1.165 1.319 -2.491", "O 1.730 -0.784 -1.078", "O 2.640 1.250 0.500", "H -2.990 -1.690 -1.205", "H -1.188 -2.997 -0.322", "H -2.456 -1.574 1.126", "H 0.897 1.538 1.034", "H -0.322 1.210 2.157", "H -0.589 2.344 0.964", "H 0.933 -1.662 2.528", "H -0.490 0.675 0.521", "H -1.080 0.643 -1.758", "H -2.071 1.653 -2.415", "H 0.745 -0.719 -0.877", "H 2.001 -1.653 -0.748", "H 2.993 1.945 -0.076", "H 2.398 0.505 -0.110"], "saddle 3": ["Si -0.838 -0.568 -1.502", "H -2.006 0.895 -1.272", "O 2.270 0.429 1.180", "N -1.766 2.067 0.735", "O 2.505 -1.920 -0.188", "O 0.307 -1.866 -1.743", "O -0.149 0.273 2.481", "H 0.194 0.477 -1.316", "H -1.553 -1.065 -0.299", "H -1.578 -0.638 -2.788", "H 2.183 1.125 0.512", "H 2.388 -0.407 0.658", "H -1.907 1.410 -0.404", "H -1.276 2.951 0.577", "H -1.224 1.497 1.406", "H 1.716 -1.938 -0.794", "H 3.277 -1.948 -0.773", "H -0.076 -2.743 -1.900", "H -2.683 2.276 1.138", "H 0.724 0.299 2.014", "H -0.507 -0.604 2.280"]}, "notes_on_the_results": {"doubts": ["The highest point of the climb is held point 1, and no saddle, so the barrier is only a rough one."]}, "run_times": ["search by a learned potential (OrbMol-v2) plus a model of solvation, 2 runs (16 to 21 atoms): 433 to 1,053 s each on 16 vCPUs (AMD EPYC, Intel Xeon).", "convergence of saddles, with the descents to their ends, by B3LYP-D4 in C-PCM water, in PySCF, 4 runs (21 atoms): 316 to 514 s each on 4 vCPUs (AMD EPYC, Intel Xeon).", "relaxation of the lowest candidates by B3LYP-D4 in C-PCM water, in PySCF, 9 runs (2 to 21 atoms): 12 to 326 s each on 4 vCPUs (AMD EPYC).", "vibrations by B3LYP-D4 in C-PCM water, in PySCF, 8 runs (21 atoms): 214 to 553 s each on 16 vCPUs (AMD EPYC, Intel Xeon).", "def2-TZVPD single points in PySCF, in four functionals in SMD water, and in ωB97M-V also in C-PCM and a vacuum, 13 runs (2 to 21 atoms): 5 to 325 s each on 4 vCPUs (AMD EPYC, Intel Xeon).", "search by a learned potential (OrbMol-v2) plus a model of solvation, 4 runs (2 to 6 atoms): 10 to 18 s each on 4 vCPUs (AMD EPYC).", "vibrations by B3LYP-D4 in C-PCM water, in PySCF, 5 runs (2 to 16 atoms): 4 to 267 s each on 4 vCPUs (AMD EPYC)."]}